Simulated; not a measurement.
{"material": "amorphous B₄₂Si₂₉H₁₆N₁₃ at 2.162 g/cm³", "nominal_atomic_percent": {"B": 42.0, "H": 16.0, "N": 13.0, "Si": 29.0}, "how_its_cells_were_made": "Learned potentials (NEPs) cooled 6 melts of about 113 atoms (starting temperature 2700 to 3100 K) at 5.8 to 26 K/ps, at the stated density. Of several coolings of each, the amorphous one of lowest energy was annealed by the learned potential PET-MAD. The amorphous ones were 6 from NEP89. VASP, in r²SCAN+rVV10 without spin, then relaxed each glass's atoms at 0 K. Springs hindered gas molecules from forming while it was hot. The density is an input. So fast a quench leaves far more dangling bonds than a real film has, and the composition may really crystallise or unmix.", "cell": "Number 3 of 6. One cell's values scatter about the glass's.", "atoms_in_the_cell": {"B": 47, "H": 18, "N": 15, "Si": 32}, "structure": {"method": "A learned potential's quench, last relaxed in r²SCAN+rVV10 by our DFT code.", "cubic_cell_side_angstrom": 10.789, "positions_angstrom": {"B": [[7.22, 4.86, 10.61], [7.91, 9.52, 5.49], [6.93, 6.16, 9.44], [6.18, 3.55, 10.68], [0.12, 1.39, 5.6], [5.39, 5.06, 10.01], [6.08, 2.28, 9.46], [0.31, 6.68, 5.65], [1.48, 2.34, 6.31], [9.5, 3.93, 4.86], [0.3, 3.89, 4.06], [8.19, 7.39, 1.57], [9.61, 3.89, 6.68], [0.64, 10.46, 9.21], [5.65, 5.7, 8.33], [10.69, 2.5, 7.0], [8.12, 4.06, 7.79], [8.27, 5.12, 9.18], [2.66, 0.4, 2.48], [1.3, 4.47, 2.63], [5.67, 0.45, 1.19], [8.93, 1.54, 3.29], [0.95, 3.97, 6.8], [2.1, 1.91, 2.86], [9.43, 7.35, 0.27], [5.57, 6.72, 3.15], [5.17, 2.82, 8.11], [7.75, 3.35, 9.58], [1.62, 3.78, 5.18], [10.79, 4.96, 5.6], [10.15, 2.35, 4.24], [2.94, 3.62, 2.61], [9.42, 2.35, 5.81], [9.76, 10.03, 9.27], [6.2, 4.25, 7.25], [9.54, 8.8, 10.33], [4.51, 4.45, 8.34], [10.69, 10.16, 10.76], [2.68, 4.54, 4.03], [10.71, 9.54, 7.86], [6.99, 2.74, 8.01], [2.59, 10.04, 5.06], [4.76, 3.34, 9.69], [7.33, 5.66, 7.83], [2.9, 2.8, 4.18], [1.79, 3.08, 1.54], [1.14, 2.26, 4.44]], "H": [[8.54, 1.32, 0.46], [7.71, 6.45, 7.01], [5.33, 1.69, 1.53], [8.65, 2.71, 10.01], [2.41, 6.6, 3.02], [3.74, 2.93, 10.25], [4.67, 5.64, 10.75], [4.96, 6.67, 8.02], [0.98, 5.48, 2.07], [4.31, 7.37, 0.28], [2.66, 0.42, 5.13], [3.97, 3.82, 2.04], [10.56, 1.94, 8.12], [6.04, 3.25, 1.03], [7.34, 1.77, 7.43], [6.58, 6.69, 3.83], [5.84, 5.78, 2.16], [8.41, 1.74, 5.95]], "N": [[3.83, 9.31, 5.08], [3.17, 10.06, 2.21], [7.69, 2.28, 3.18], [4.93, 0.91, 5.87], [9.21, 0.24, 2.69], [6.7, 9.61, 4.67], [9.26, 9.59, 5.01], [2.38, 1.64, 7.28], [3.45, 7.7, 0.71], [2.46, 7.58, 3.3], [10.77, 8.6, 2.82], [1.29, 9.44, 5.05], [8.07, 8.5, 2.58], [6.21, 10.69, 2.33], [5.24, 8.1, 2.67]], "Si": [[7.47, 7.84, 10.47], [5.81, 0.37, 10.01], [1.34, 5.33, 9.83], [1.68, 3.15, 10.41], [1.95, 7.43, 10.72], [2.05, 7.05, 6.94], [5.88, 4.19, 5.25], [1.38, 1.44, 8.7], [3.87, 7.64, 5.66], [7.47, 5.53, 1.79], [5.21, 8.32, 7.46], [7.75, 10.0, 9.42], [0.19, 8.42, 1.1], [4.11, 10.02, 8.67], [9.34, 9.42, 3.27], [0.98, 7.98, 4.15], [2.49, 4.96, 7.86], [4.31, 5.71, 4.39], [7.2, 9.25, 7.34], [4.1, 1.29, 7.36], [1.89, 8.79, 8.73], [0.11, 2.6, 2.25], [3.59, 8.42, 2.26], [10.46, 7.46, 7.42], [5.31, 10.05, 5.65], [10.72, 10.19, 5.87], [9.74, 0.74, 1.11], [6.17, 1.49, 3.0], [4.76, 2.21, 4.72], [6.55, 9.12, 3.0], [9.95, 6.14, 9.47], [7.76, 4.04, 3.76]]}}, "density": {"method": "It's an input.", "g_per_cm3": 2.16}, "pressure": {"method": "The static pressure at that density, in r²SCAN+rVV10 by our DFT code.", "known_error": "It was within 1.5 GPa of VASP's in 19 films. It depends on the quench, and isn't a prediction of a deposited film's stress.", "gpa": -1.0}, "thermal_conductivity": {"method": "Calculated by the harmonic theory of Allen and Feldman, in r²SCAN+rVV10 without spin, by our plane-wave PAW DFT code. That relaxed the cell's atoms again at its volume, to 0.003 eV/Å, and found its force constants by perturbation theory, at 500 eV and the k-point (¼, ¼, ¼). They were interpolated to 4×4×4 wavevectors. The long-ranged forces of the Born charges are left out in this cell, where the filled and empty levels at that k-point, which may be a defect's, lie within 0.5 eV, and the levels there are smeared by 0.05 eV. A mode's diffusivity sums its couplings to the others by the heat flux, and we gave that sum's delta function a Gaussian's standard deviation of 1.7 meV, which is four spacings of the lower half of the modes. The modes have Bose–Einstein statistics, and the structure is frozen at every temperature. Anharmonicity, the long free paths of sound waves, any electrons' heat and a film's interfaces are left out.", "known_error": "It failed its check, and can read far too low. For 17 films of silicon nitride, silicon and carbon at room temperature, it gave a median 0.7 of the measured value, and 0.4 to 1.0 for eight in ten. It told them apart no better than one constant does. Hydrogenated silicon came out at a third of the measured value, and a bulk diamond-like carbon at under a tenth. Three carbon films read 0.8 to 1.5 at room temperature, and 0.4 to 0.9 at 100 K.", "cautions": ["Some of these results are doubtful; see the notes after them."], "at_300_k_w_per_m_k": 0.809, "along_x_y_and_z_at_300_k_w_per_m_k": [0.84, 0.768, 0.818], "by_temperature_w_per_m_k": {"100 K": 0.392, "150 K": 0.565, "200 K": 0.679, "250 K": 0.756, "300 K": 0.809, "400 K": 0.873, "500 K": 0.909, "600 K": 0.931}, "notes_on_the_results": {"cautions": ["In this cell, halving or doubling the Gaussian changes the value at 100 K by 17%."]}}, "run_times": ["r²SCAN+rVV10 relaxation, perturbation theory and Allen–Feldman sums in our DFT code (112 atoms): 616 s on 16 vCPUs (AMD EPYC)."]}